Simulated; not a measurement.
{"formula": "Y3MgAu4", "space_group": "R-3m", "property": "optical response and colour of a metal", "method": {"name": "r²SCAN", "program": "dft", "known_error": "In our tests on 21 metals, its reflectance near 633 nm missed the measured one by 4 percentage points in the median, but by 19 to 28 in copper, TiN and AuAl₂, and in an earlier test by 38 in VN."}, "notes": ["The spectrum is that of independent particles, without local fields or spin–orbit coupling. The free electrons' damping isn't calculated, but taken as 0.1 eV. The transitions between bands are smeared by 0.1 eV, and their lifetimes, which would smooth peaks and dips, are left out.", "A reflectance is a flat surface's at normal incidence, and the colour is that of its mirror reflection in daylight. They and ε are means over polarisations. The film is free-standing and has that mean ε, and the sunlight is AM1.5G. The sphere is far smaller than the wavelength, and a value for a range is a mean over photon energy. The dip is the lowest clear local minimum from 390 to 750 nm, and its place is only rough.", "r²SCAN puts the filled d bands of Au too high, so any transitions from them begin too low, in a true metal by some tenths of an eV.", "The lowest plasmon is taken as the first energy at which ε₁ rises through zero with an ε₂ under 2, or under 5 if that zero is sharp. The strongest peak of energy loss can lie far higher. Over 8 eV ε₁ often grazes zero, so the plasmon can be many eV wide, and another zero could have counted. Its energy hasn't been tested against measurement."], "structure": {"cell": {"a": 4.98, "c": 24.512}, "sites": [["Y", "3a", 0, 0, 0], ["Y", "6c", 0, 0, 0.2442], ["Mg", "3b", 0, 0, 0.5], ["Au", "6c", 0, 0, 0.1225], ["Au", "6c", 0, 0, 0.3719]], "relaxed_in": "r²SCAN", "starting_structure": "a calculated one from the Alexandria database"}, "values": {"unscreened_plasma_energy_of_free_electrons_eV": 4.46, "least_unscreened_plasma_energy_over_polarisations_eV": 4.2, "polarisation_of_plasmon_and_onset": "none, as they are those of the mean ε", "lowest_plasmon_eV": 12.23, "interband_onset_eV": null, "reflectance_percent": {"450 nm": 38, "550 nm": 47, "633 nm": 62, "650 nm": 64}, "permittivity_at_633_nm": {"ε1": -7.0, "ε2": 7.6}, "dip_in_reflectance": {"wavelength_nm": 410, "reflectance_percent": 33}, "interband_ε2": {"0.5 eV": 98, "0.75 eV": 62, "1 eV": 32, "1.25 eV": 16, "1.5 eV": 10, "2 eV": 7.0, "3 eV": 6.9, "5 eV": 5.5}, "plasmonic_quality_−ε1/ε2_at_633_nm": 0.92, "colour_CIELAB": {"L*": 76, "a*": 7, "b*": 13, "C*": 15}, "sunlight_absorbed_by_an_opaque_piece_percent": 34, "daylight_through_a_10_nm_film_percent": 48, "width_of_hyperbolic_range_eV": 0.0, "absorption_of_a_small_sphere_in_water_um2_per_um3": {"400 to 700 nm": 31, "700 to 1350 nm": 4.7}, "mean_interband_ε2_from_800_to_2500_nm": 39}, "ground_state": {"method": "r²SCAN", "program": "dft", "energy_above_hull_meV_per_atom": 27, "magnetic_order": "none"}, "notes_on_the_results": {"notes": ["The free electrons' plasma energy is 4.46 eV (4.6 across c and 4.2 along c). The mean ε₁ first rises through zero at 2.84 eV, but with an ε₂ of 6.8 that is too damped to count as a plasmon. The lowest zero that is sharp, or has little loss, is the plasmon at 12.23 eV.", "Up to 8 eV, the mean ε₂ of the transitions between bands has a local peak of 9.0 at 3.4 eV. It is already over 1 at 0.3 eV, the lowest energy that is looked at, so no onset is given. A clear window, in which it stays under 1 just above the plasmon, is looked for only where the plasmon lies under 5 eV.", "At 633 nm, depending on the polarisation, it reflects 60% across c and 68% along c, a contrast of 8 points.", "Between 0.5 and 5 eV, a small sphere of it in water absorbs with its most prominent peak at 2.80 eV, where its cross-section for each volume is 35 μm² per μm³ and ε is −1.5 + 7.8i for the polarisation that absorbs most. By 5 eV that cross-section has risen further, to 63. The sphere's plasmon needs ε₁ near −3.5 and a small ε₂.", "From 2.70 eV to 3.58 eV, ε₁ is negative for one polarisation and positive for another, and that is the widest of several such stretches. But to count as hyperbolic it has to be larger in size than ε₂ in both, and no such range is 0.05 eV wide. Within that stretch it comes nearest at 2.87 eV, where ε is 0.86 + 6.3i across c and −1.1 + 7.7i along c."]}, "run_times": {"this_property": ["r²SCAN single point with independent-particle optics (8 atoms, 392 k-points, 125 bands, k·p interpolation between the k-points): 69 s on 4 vCPUs (AMD EPYC)."]}}